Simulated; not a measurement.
{"material": "amorphous SiO₂/largely crystalline HfO₂ with an oxide layer of 75% Al and 25% V", "family": "dipole layers between amorphous silica and largely crystalline hafnia", "design": {"dopant": "V", "codopant": "Al", "share": 75}, "added_cations_1e14_per_cm2": {"Al": 5.44, "V": 1.81}, "method": "Learned potentials made this structure. NEP89 quenched the two films, and PET-MAD relaxed them, and then, with every mass set to 25 u, melted the middle of the stack at 5000 K, held it at 3200 K for 4.5 ps, cooled it to 1400 K in 9 ps and then to 100 K, and relaxed it. r²SCAN at 500 eV (PAW, Γ point, dipole correction) then relaxed it for up to 12 steps, towards 0.12 eV/Å. Atoms tagged 0 stayed where the potentials put them, and those tagged 2 moved as one body. The undoped stacks' and crystalline oxides' values were calculated beforehand in the DFT code, with the same PAW files. A threshold shift is the vacuum step of a blank, which is the same stack with a layer of HfO₂, less this stack's.", "check_against_measurements": "This method missed its check: for six elements, differences between mean shifts were 0.32 V off, where 0.25 was allowed and predicting no change gives 0.44. That supports a large change's direction, and not its size. The other quantities are unchecked. Measured with Al alone, in other stacks: +40 mV for each 10¹⁴/cm² (Suarez-Segovia et al., IEEE Electron Device Letters), and +0.12 V for 0.56 nm of its oxide (Zheng et al., IEEE Transactions on Electron Devices, 2022). No measured shift was compared for V.", "limits": "There is no silicon channel, gate metal or fixed charge, and the layer was put at the interface by hand. The potentials have no explicit long-range electrostatics. PET-MAD's energies favour large dipoles more than r²SCAN's do, so it probably exaggerates differences between layers. The slab's free faces can set its gap. The melt's height is fixed by an assumed volume for each oxide, which the added thickness mostly repeats.", "note": "This is one small glass. Its step scatters from glass to glass by 0.6 to 1.2 V, depending on the layer, so only the mean of many is a prediction. A state's shares are as the DFT code divides it among the atoms, and another division would give other shares.", "zero_of_the_shifts": "The blank only adds HfO₂ to HfO₂, which should shift nothing, yet its vacuum step lies 0.26 ± 0.05 V from that of the stack with no layer, for an unknown cause. So the zero of these shifts is unsure by about that much, and those from the blank were mostly more negative than the measured ones.", "threshold_shift_of_all_cells_V": {"mean": 0.284, "standard_error": 0.077, "cells": 127, "mean_from_the_stack_with_no_layer": 0.555}, "r2SCAN": {"vacuum_step_hafnia_less_silica_eV": -1.337, "slab_gap_eV": 2.704, "highest_filled_state_shares": {"Si": 0.03, "O": 0.95, "Hf": 0.01, "Al": 0.0, "V": 0.01}, "lowest_empty_state_shares": {"Si": 0.0, "O": 0.28, "Hf": 0.0, "Al": 0.02, "V": 0.69}, "threshold_shift_V": -0.203, "largest_force_left_eV_per_angstrom": 0.096, "dopants": {"Al": {"effective_coordination_number": 4.23, "oxygen_bond_angstrom": 1.801, "share_of_its_oxygens_on_Si": 0.35, "share_of_its_oxygens_on_Hf": 0.57}, "V": {"effective_coordination_number": 3.54, "oxygen_bond_angstrom": 1.696, "share_of_its_oxygens_on_Si": 0.0, "share_of_its_oxygens_on_Hf": 0.43}}, "Si_O_Si_bridges": 42, "oxygens_on_one_Si": 12, "O_O_bonds": 0}, "structure_from_the_learned_potentials": {"cell_angstrom": [10.5, 10.5, 29.0], "elements": "Si O Si O O O O Si Si Si O Si Si O O O O O Si O O O Si Si O O Si O O Si Si O Si O O O O O Si O O Si O O O O O Si Si O O O O Si Si O O O O O O Si Si O O O O Si O Si O O O Hf Hf O Hf Hf O Hf Hf O O O O O O O O O Hf Hf Hf O O O O O O O Hf Hf Hf Hf O O O O Hf O O O Hf O O Hf O O O O O Hf O O O O O Hf O O O O Hf O Hf Hf Hf Hf O O O O O Hf Al V O Al Al Al O O O Al O O O O Al O O O O O V O", "tags": "1111100100001101100111010101011000010011100001010010110000011100101110112221112112112111112221111212111212121111121222121121221211121111121112211111111111111111111111", "positions_angstrom": [[6.435, 6.749, 9.719], [0.433, 9.336, 11.809], [1.917, 4.476, 10.717], [5.648, 3.393, 14.671], [8.169, 9.01, 12.388], [4.228, 0.771, 6.022], [3.615, 0.023, 8.376], [10.071, 6.078, 10.063], [8.544, 1.323, 6.138], [1.654, 8.799, 6.642], [7.317, 7.693, 6.119], [6.32, 3.353, 6.174], [7.778, 4.418, 10.942], [7.332, 0.393, 9.973], [10.498, 6.438, 8.563], [4.949, 4.264, 9.231], [9.03, 4.869, 10.037], [3.289, 8.769, 6.473], [4.272, 9.977, 6.991], [6.735, 8.148, 10.45], [4.467, 4.317, 16.773], [10.238, 7.529, 13.276], [1.027, 1.058, 5.853], [5.828, 2.952, 9.197], [3.034, 5.487, 8.039], [5.136, 1.671, 9.919], [7.544, 6.204, 6.762], [9.43, 7.413, 10.727], [8.376, 9.32, 8.002], [6.179, 0.968, 10.962], [9.073, 4.216, 13.883], [3.107, 3.1, 7.148], [0.102, 6.146, 6.983], [7.594, 2.522, 5.589], [7.888, 10.376, 5.722], [0.397, 1.464, 12.145], [9.104, 5.886, 6.455], [1.35, 9.315, 8.184], [5.928, 4.205, 16.004], [9.807, 0.144, 9.904], [0.745, 5.566, 11.026], [2.081, 4.222, 7.683], [1.308, 1.248, 7.459], [0.946, 4.78, 6.676], [2.177, 1.953, 5.075], [2.239, 3.435, 11.862], [8.712, 1.345, 7.782], [6.612, 8.672, 11.968], [7.343, 9.203, 6.722], [6.665, 4.953, 6.181], [6.385, 2.029, 12.133], [1.139, 9.95, 5.595], [5.688, 10.08, 11.832], [4.011, 5.559, 9.292], [8.544, 0.18, 8.906], [5.803, 9.532, 7.114], [6.145, 2.661, 7.652], [0.892, 7.412, 6.334], [7.179, 6.339, 8.34], [8.77, 2.988, 14.868], [1.581, 3.817, 9.217], [0.454, 0.379, 11.021], [2.012, 0.276, 8.57], [4.918, 3.121, 5.337], [3.194, 5.479, 10.653], [10.025, 1.533, 5.493], [1.8, 0.577, 10.129], [9.592, 8.318, 12.046], [7.203, 3.217, 10.022], [3.613, 2.255, 5.848], [4.886, 6.893, 9.284], [6.709, 5.645, 10.882], [2.014, 9.693, 22.076], [9.02, 8.021, 23.206], [0.281, 5.585, 21.598], [9.87, 4.026, 17.579], [9.022, 2.681, 20.967], [1.898, 2.282, 13.43], [9.03, 4.595, 22.104], [3.646, 6.016, 17.645], [5.628, 7.768, 19.418], [7.271, 6.776, 23.334], [2.055, 6.695, 13.259], [7.358, 1.142, 20.858], [5.519, 1.629, 22.78], [8.889, 10.196, 15.249], [8.873, 9.659, 18.306], [0.07, 6.219, 19.608], [3.829, 6.323, 19.642], [7.425, 1.091, 16.975], [3.762, 0.294, 22.613], [7.263, 0.293, 22.625], [5.518, 8.03, 23.2], [3.591, 1.154, 20.746], [3.766, 3.676, 20.552], [4.72, 9.325, 15.13], [10.383, 1.254, 16.967], [3.773, 9.216, 23.916], [0.928, 0.784, 14.566], [9.021, 1.625, 22.796], [6.763, 10.093, 15.857], [8.705, 2.661, 16.844], [4.011, 0.486, 18.715], [3.781, 5.588, 21.596], [4.02, 9.019, 19.701], [2.02, 1.629, 22.778], [8.908, 5.678, 14.695], [2.01, 7.122, 21.4], [5.233, 7.435, 15.057], [5.592, 1.687, 19.204], [7.13, 8.094, 15.647], [7.156, 8.989, 19.829], [2.046, 2.726, 21.103], [5.531, 4.602, 22.093], [0.146, 8.857, 19.837], [0.26, 0.291, 22.623], [5.512, 7.121, 21.394], [3.771, 6.774, 23.337], [3.378, 7.002, 15.815], [0.266, 9.211, 23.925], [2.346, 3.206, 15.075], [7.257, 0.392, 18.921], [7.26, 9.214, 23.925], [1.736, 8.828, 14.627], [2.03, 4.599, 22.095], [0.271, 6.77, 23.343], [7.285, 3.667, 20.576], [7.286, 5.586, 21.596], [0.317, 3.634, 20.57], [8.211, 4.176, 12.487], [7.061, 3.779, 17.032], [5.52, 9.694, 22.064], [0.301, 5.646, 17.688], [0.367, 1.102, 20.727], [2.1, 8.34, 19.69], [8.874, 7.776, 19.356], [5.544, 2.702, 20.991], [2.017, 8.025, 23.205], [7.267, 6.408, 19.698], [2.11, 4.599, 17.639], [2.029, 10.253, 18.872], [9.024, 7.118, 21.398], [9.014, 9.689, 22.079], [0.03, 0.202, 18.82], [5.516, 2.08, 13.619], [1.826, 8.342, 13.054], [3.205, 1.818, 17.559], [2.904, 3.275, 16.694], [4.532, 10.173, 13.52], [0.4, 6.071, 14.095], [5.331, 7.112, 17.54], [6.387, 5.722, 15.541], [8.966, 6.798, 17.455], [7.997, 6.556, 15.968], [8.96, 1.76, 19.029], [0.173, 4.38, 13.592], [0.731, 6.476, 15.789], [6.095, 0.558, 14.279], [1.76, 7.889, 16.163], [3.271, 9.144, 12.643], [5.667, 9.983, 17.754], [0.673, 9.273, 16.733], [5.823, 7.847, 13.107], [1.995, 7.349, 17.919], [10.478, 0.027, 15.718], [3.826, 1.347, 13.377]]}, "structure_after_r2SCAN": {"cell_angstrom": [10.5, 10.5, 29.0], "elements": "Si O Si O O O O Si Si Si O Si Si O O O O O Si O O O Si Si O O Si O O Si Si O Si O O O O O Si O O Si O O O O O Si Si O O O O Si Si O O O O O O Si Si O O O O Si O Si O O O Hf Hf O Hf Hf O Hf Hf O O O O O O O O O Hf Hf Hf O O O O O O O Hf Hf Hf Hf O O O O Hf O O O Hf O O Hf O O O O O Hf O O O O O Hf O O O O Hf O Hf Hf Hf Hf O O O O O Hf Al V O Al Al Al O O O Al O O O O Al O O O O O V O", "tags": "1111100100001101100111010101011000010011100001010010110000011100101110112221112112112111112221111212111212121111121222121121221211121111121112211111111111111111111111", "positions_angstrom": [[6.419, 6.758, 9.701], [0.419, 9.358, 11.784], [1.894, 4.477, 10.703], [5.542, 3.34, 14.65], [8.158, 9.036, 12.338], [4.228, 0.771, 6.022], [3.615, 0.023, 8.376], [10.043, 6.074, 10.049], [8.544, 1.323, 6.138], [1.654, 8.799, 6.642], [7.317, 7.693, 6.119], [6.32, 3.353, 6.174], [7.742, 4.424, 10.901], [7.335, 0.411, 9.966], [10.498, 6.438, 8.563], [4.908, 4.256, 9.254], [8.988, 4.881, 9.995], [3.289, 8.769, 6.473], [4.272, 9.977, 6.991], [6.744, 8.162, 10.4], [4.369, 4.34, 16.71], [10.224, 7.53, 13.223], [1.027, 1.058, 5.853], [5.795, 2.953, 9.186], [3.034, 5.487, 8.039], [5.111, 1.654, 9.872], [7.544, 6.204, 6.762], [9.42, 7.422, 10.699], [8.376, 9.32, 8.002], [6.149, 0.966, 10.923], [9.006, 4.196, 13.825], [3.107, 3.1, 7.148], [0.102, 6.146, 6.983], [7.594, 2.522, 5.589], [7.888, 10.376, 5.722], [0.32, 1.508, 12.08], [9.104, 5.886, 6.455], [1.35, 9.315, 8.184], [5.827, 4.213, 15.942], [9.809, 0.129, 9.879], [0.698, 5.538, 11.018], [2.081, 4.222, 7.683], [1.308, 1.248, 7.459], [0.946, 4.78, 6.676], [2.177, 1.953, 5.075], [2.238, 3.426, 11.829], [8.712, 1.345, 7.782], [6.604, 8.683, 11.918], [7.343, 9.203, 6.722], [6.665, 4.953, 6.181], [6.306, 2.037, 12.09], [1.139, 9.95, 5.595], [5.664, 10.072, 11.765], [3.993, 5.568, 9.302], [8.544, 0.18, 8.906], [5.803, 9.532, 7.114], [6.145, 2.661, 7.652], [0.892, 7.412, 6.334], [7.179, 6.339, 8.34], [8.682, 2.97, 14.8], [1.572, 3.814, 9.207], [0.436, 0.392, 10.995], [2.012, 0.276, 8.57], [4.918, 3.121, 5.337], [3.152, 5.506, 10.648], [10.025, 1.533, 5.493], [1.795, 0.583, 10.127], [9.578, 8.34, 12.009], [7.174, 3.218, 9.995], [3.613, 2.255, 5.848], [4.87, 6.898, 9.279], [6.68, 5.656, 10.867], [1.854, 9.786, 21.932], [8.86, 8.114, 23.062], [0.121, 5.678, 21.454], [9.786, 4.043, 17.46], [8.857, 2.778, 20.838], [1.83, 2.271, 13.374], [8.87, 4.688, 21.959], [3.528, 6.051, 17.53], [5.472, 7.88, 19.266], [7.111, 6.869, 23.19], [2.017, 6.648, 13.165], [7.199, 1.25, 20.724], [5.358, 1.722, 22.636], [8.726, 10.243, 15.107], [8.716, 9.709, 18.167], [-0.045, 6.312, 19.467], [3.685, 6.415, 19.507], [7.258, 1.128, 16.868], [3.601, 0.387, 22.469], [7.102, 0.386, 22.48], [5.358, 8.123, 23.055], [3.408, 1.237, 20.597], [3.608, 3.766, 20.414], [4.625, 9.311, 15.043], [10.253, 1.246, 16.86], [3.613, 9.309, 23.772], [0.837, 0.738, 14.465], [8.861, 1.718, 22.652], [6.659, 10.096, 15.767], [8.587, 2.68, 16.775], [3.848, 0.531, 18.608], [3.621, 5.681, 21.452], [3.841, 9.092, 19.611], [1.86, 1.722, 22.634], [8.826, 5.667, 14.596], [1.849, 7.215, 21.255], [5.138, 7.429, 14.987], [5.427, 1.737, 19.082], [7.038, 8.097, 15.569], [7.018, 9.064, 19.735], [1.883, 2.825, 20.969], [5.371, 4.695, 21.949], [-0.013, 8.938, 19.724], [0.1, 0.384, 22.479], [5.351, 7.214, 21.25], [3.61, 6.867, 23.193], [3.275, 6.962, 15.685], [0.106, 9.304, 23.78], [2.256, 3.228, 14.991], [7.091, 0.449, 18.814], [7.1, 9.307, 23.781], [1.819, 8.838, 14.497], [1.87, 4.692, 21.951], [0.111, 6.863, 23.199], [7.124, 3.763, 20.432], [7.126, 5.679, 21.452], [0.152, 3.73, 20.436], [8.157, 4.15, 12.432], [6.968, 3.822, 16.976], [5.36, 9.787, 21.92], [0.179, 5.682, 17.557], [0.21, 1.2, 20.586], [1.932, 8.393, 19.534], [8.727, 7.838, 19.208], [5.389, 2.792, 20.85], [1.857, 8.118, 23.061], [7.103, 6.498, 19.548], [1.997, 4.636, 17.546], [1.852, 10.288, 18.677], [8.864, 7.211, 21.254], [8.854, 9.782, 21.935], [-0.131, 0.264, 18.724], [5.411, 2.064, 13.558], [1.836, 8.301, 12.941], [3.063, 1.861, 17.449], [2.798, 3.327, 16.607], [4.464, 10.14, 13.425], [0.366, 6.034, 13.976], [5.199, 7.168, 17.389], [6.296, 5.71, 15.428], [8.856, 6.821, 17.327], [7.9, 6.555, 15.84], [8.8, 1.828, 18.901], [0.106, 4.338, 13.525], [0.651, 6.459, 15.662], [6.005, 0.538, 14.182], [1.668, 7.878, 16.003], [3.281, 9.069, 12.484], [5.522, 9.976, 17.694], [0.487, 9.206, 16.489], [5.813, 7.847, 13.041], [1.884, 7.404, 17.766], [10.323, 0.028, 15.593], [3.733, 1.307, 13.303]]}, "run_times": ["melt and quench of 2 cells with the learned potential PET-MAD, 64 runs (166 atoms): 2,394 to 5,449 s each on 4 vCPUs (AMD EPYC, Intel Xeon).", "r²SCAN relaxation, 128 runs (166 atoms): 111 to 646 s each on 16 vCPUs (AMD EPYC, Intel Xeon).", "HSE06 single point, 4 runs (166 atoms): 408 to 1,117 s each on 16 vCPUs (AMD EPYC, Intel Xeon)."]}